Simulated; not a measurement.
{"formula": "Ba3FeTa2O9", "space_group": "C2/m", "property": "magnetic ground state among collinear orders", "method": {"name": "r²SCAN+U (U = 2.5 eV on Fe)", "program": "dft", "known_error": "On oxides and halides with a U in our tests, it told rightly whether a magnet has a net moment or is an antiferromagnet in 158 of 184, missed measured ordered moments by 0.3 μB on average, and gave an order to 10 of 11 that really have none. Its competing phases and elements may have used one too. Put on one zero, their energies agreed within 0.13 meV per atom in nine of ten, but about one magnetic run in fifty ended in another state."}, "notes": ["The moments are spins alone, and a site's is that within a sphere whose radius is about 0.4 of its atom's shortest bond.", "A label such as O4 counts that element's sites, in the structure's order.", "The values with spin–orbit coupling rest on a further run, with no atom moved and the spins started along c. All the others leave it out.", "In our tests on oxides, the gap in r²SCAN with a U missed measured ones by 0.5 eV on average, and was about as often too wide as too narrow.", "With a U, an order of the d orbitals can distort a crystal far more than it really does."], "caution": "Some of these results are doubtful; see the notes after them.", "structure": {"cell": {"a": 10.09, "b": 5.759, "c": 7.159, "beta": 90.31}, "sites": [["Ba", "2a", 0, 0, 0], ["Ba", "4i", 0.3346, 0, 0.6615], ["Fe", "2c", 0, 0, 0.5], ["Ta", "4i", 0.3334, 0, 0.174], ["O", "2b", 0, 0.5, 0], ["O", "4e", 0.25, 0.25, 0], ["O", "4i", 0.1751, 0, 0.3213], ["O", "8j", 0.0858, 0.2572, 0.6786]], "relaxed_in": "r²SCAN+U (U = 2.5 eV on Fe)", "starting_structure": "a calculated one, made by putting other elements into a structure from the Materials Project or the Crystallography Open Database and relaxing it with the learned potential PET-OMat"}, "values": {"magnetic_order": "antiferromagnetic", "kind_of_order_is_decided_in_this_method": true, "net_moment_μB_per_formula_unit": 0.0, "site_moments_μB": {"Fe": [3.51, -3.51], "O4": [0.03, -0.03]}, "with_spin_orbit": {"sizes_of_spin_moments_μB": {"Fe": 3.51}}, "without_it_on_the_same_k_points": {"sizes_of_spin_moments_μB": {"Fe": 3.51}}, "list_of_orders": [{"order": "the ground state's order (spins opposed in all of the Fe–Fe pairs at 5.76 Å, half at 5.81 Å and none at 7.16 Å)", "energy_meV_per_magnetic_atom": -1.3}, {"order": "spins opposed in all of the Fe–Fe pairs at 5.76 Å, half at 5.81 Å and all at 7.16 Å", "energy_meV_per_magnetic_atom": -1.3}, {"order": "spins opposed in none of the Fe–Fe pairs at 5.76 Å, none at 5.81 Å and all at 7.16 Å", "energy_meV_per_magnetic_atom": -0.5}, {"order": "spins opposed in none of the Fe–Fe pairs at 5.76 Å, all at 5.81 Å and none at 7.16 Å", "energy_meV_per_magnetic_atom": -0.2}, {"order": "parallel spins", "energy_meV_per_magnetic_atom": 0}]}, "ground_state": {"method": "r²SCAN+U", "program": "dft", "energy_above_hull_meV_per_atom": 0}, "notes_on_the_results": {"notes": ["By their coarse meshes of k-points, the list's energies can be several meV off.", "The crystal's structure is within 0.1 Å of space group P-3m1.", "The crystal's relaxation began in space group P-3m1 with 15 atoms in the primitive cell, and didn't keep that symmetry.", "The lowest calculated mixture of competing phases rests on the fitted energy of Fe, with which that metal's compounds are usually off by 0.1 eV for each of its atoms, and seldom by over 0.3. Alloys and other metal-rich compounds of Fe are left out in r²SCAN+U, and one of them might lower the mixture.", "Spins are opposed in all of the Fe–Fe pairs at 5.76 Å and in half at 5.81 Å. The spins form alternating (1 −1 0) layers, 5.0 Å apart.", "This is the lowest state found from seven collinear starts. The list's distances and energies, per Fe, are from rougher runs with fewer k-points, on the structure relaxed from parallel spins. With the full k-points, and relaxed only where that promised a gain, this state lies 1.3 meV per Fe below parallel spins. Relaxing this order promised next to no gain, so its structure is the one to which the parallel start relaxed. The list leaves out further states, from −0.2 up.", "The electrons with a U may settle in several states, and this is the lowest that a search found in this cell. The orbitals with a U have less symmetry than the starting structure, and the atoms were free to follow. A run that starts from free atoms' orbitals, with high parallel spins, ends instead in a metal. Before DFT's relaxation, which may have begun from a structure that a learned potential had relaxed, that lies 44 meV per atom above the lowest state that a search of the orbitals finds."]}}